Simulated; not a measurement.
{"step": "Ta(CH3O)2* → Ta(CH3O)* + CH3O*", "face": "TaSi₂(10-12)", "about": "Part of a network of reactions for the thermal atomic layer deposition of TaSi2 on itself. The slab was cut from the crystal at rev-vdW-DF2's lattice (a = 4.800, c = 6.586 Å), and is 7.6 Å thick, with its lowest 52% of atoms held and Si outermost. In rev-vdW-DF2 it had the lowest surface energy of 24 endings of 6 low-index faces that aren't polar, each in its smallest cell, at chemical potentials midway between those of the film's equilibria with its two neighbouring solids. In rev-vdW-DF2's tests of this slab with Cl, CO and an adatom, a finer k-mesh than the energies' moved an energy of adsorption by up to 0.009 eV (0.6%), a wider cell (where the site was the same) by 0.01 eV (0.7%), and more held layers by 0.06 eV (3.8%), where the percentages are of those energies' mean size.", "method": "Plane-wave PAW DFT in our DFT code. rev-vdW-DF2 made the structures and vibrations, from starts that learned potentials proposed, and r²SCAN+rVV10, optB88-vdW and RPBE are single points on those structures. optB88-vdW is close kin to rev-vdW-DF2, so their agreement shows little, and RPBE has no dispersion, so it binds large fragments too weakly. A star marks what is adsorbed. Each fragment is alone in its cell on a clean face, where a film that grows is crowded and rough. Energies are electronic, with no zero-point energy unless they say so. The slab is Ta27Si60, with its lowest 45 atoms held, in a cell of 1.53 nm² by 25 Å, with a dipole correction. Its k-mesh is 2×2 shifted for structures and 3×3 shifted for energies, which are extrapolated from a Gaussian smearing of 0.2 eV. Each energy had a search for lower electronic states. rev-vdW-DF2's also tested for a magnet, and the other methods have spin only where it found one. Wavenumbers are with the slab held still, so by the reduced mass the stretch of a bond to one of its atoms is too low, by up to about half where that atom is much the lighter. Reactants and products are each at their lowest found, and apart, from runs that aren't among those timed here. Atoms count as bonded within 1.22 times the sum of their covalent radii plus 0.1 Å, and hollows of different stacking aren't told apart.", "search": "The learned potential PET-MAD began 18 scans and 40 guesses with the bonds half made, and refined the lowest, which it also tried at 24 other places. Another learned potential climbed from 32 copies of the lowest tops. DFT tried 4 of the lowest paths, and a lower one may exist. Moves between sites and conformers are taken to be faster than the step. One calculator jumped between all these structures, which is the likely cause of any warning on its trajectory's energy.", "known_errors": ["Against 15 barriers of small molecules on Ru, Rh, Ir and NiAl, derived from measurements (three are those of functionals that match molecular beams, one of them RPBE), the mean absolute error was 0.41 eV (46% of the mean size) in rev-vdW-DF2, 0.50 (55%) in r²SCAN+rVV10, 0.35 (39%) in optB88-vdW and 0.16 (18%) in RPBE. On average rev-vdW-DF2 put the 7 from the gas 0.56 eV (77%) too low, the 5 splittings on the surface 0.29 eV (31%) too low and the 3 recombinations 0.28 eV (22%) too high. In rev-vdW-DF2, 29 differences between them of over 0.2 eV (0.87 on average) were 58% off, and 86% had the right sign. So rev-vdW-DF2 missed our pass mark (0.2 eV and 25%, with differences under 50% off and 85% right in sign). RPBE met it. Trends between faces are barely tested. No measured case had a halogen, a precursor or a large ligand, or was on Mo or a silicide.", "In all 26 whole reactions that were checked against tabulated enthalpies (of metal halides, carbonyls and RuO₄), all four methods put the way from the gaseous precursor to the film too far uphill, by a mean 1.6 to 1.9 eV a molecule (47% to 57% of the mean size). Their spread doesn't show this error, and how it's shared among the steps is unknown.", "A random 162 steps were searched again on PET-MAD alone, about three times as hard and from another seed. In rev-vdW-DF2 its top was over 0.1 eV lower (about 14% of a typical barrier) in 24, and that much higher in 11. Only 10 of the lower ones were converged saddles that lead to the products, and those were at most 0.5 eV lower.", "As a test of the program alone, VASP made r²SCAN+rVV10 single points on the same structures for 1099 steps of smaller fragments without spin. Its barriers differed from our DFT code's by a mean 0.004 eV (0.6% of their mean size), and by at most 0.03."], "outcome": "The top is a saddle that was converged on DFT's forces, with a negative curvature along its mode. DFT relaxations from its two sides gave the structures before and after it. Those could stop at 0.05 eV/Å, so either may be a shelf and no true minimum.", "top_above_the_reactants_eV": {"rev-vdW-DF2": 0.14, "r²SCAN+rVV10": 0.15, "optB88-vdW": 0.13, "RPBE": 0.02, "range": "0.13 eV, 118% of their mean size (0.02 eV without RPBE)"}, "reaction_energy_eV": {"rev-vdW-DF2": -0.15, "r²SCAN+rVV10": -0.22, "optB88-vdW": -0.12, "RPBE": -0.15, "range": "0.10 eV, 62% of their mean size (0.10 eV without RPBE)", "signs": "agree"}, "rates": {"about": "By transition-state theory, at kT/h over the highest in free energy of the top and the two sides, with no tunnelling, diffusion or count of equivalent paths. Where two fragments meet, a constant is per site, and is to be multiplied by both coverages. The adsorbate's atoms vibrate harmonically on a rigid slab, with imaginary modes and those under 50 cm⁻¹ raised to that, which understates the entropy of what is loosely bound.", "°C": [200, 300, 400], "forward": {"rev-vdW-DF2_zero_point_change_to_the_top_eV": -0.01, "rev-vdW-DF2_prefactor_over_the_top_at_300_°C_per_s": "5.9e+12", "log10_rate_constant_per_s": {"rev-vdW-DF2": [11.3, 11.6, 11.8], "r²SCAN+rVV10": [11.3, 11.5, 11.7], "optB88-vdW": [11.4, 11.7, 11.9], "RPBE": [12.6, 12.7, 12.7], "range": [1.3, 1.2, 1.0], "range_without_RPBE": [0.1, 0.2, 0.2]}}, "backward": {"rev-vdW-DF2_zero_point_change_to_the_top_eV": -0.02, "rev-vdW-DF2_prefactor_over_the_top_at_300_°C_per_s": "3.4e+12", "log10_rate_constant_per_s": {"rev-vdW-DF2": [9.6, 10.1, 10.5], "r²SCAN+rVV10": [8.8, 9.5, 9.9], "optB88-vdW": [10.0, 10.4, 10.8], "RPBE": [10.9, 11.2, 11.4], "range": [2.1, 1.7, 1.5], "range_without_RPBE": [1.2, 0.9, 0.9]}}}, "in_rev-vdW-DF2": {"apart": {"Ta(CH3O)2*": "Ta to 5 Si and 2 Ta; O to 1 Si", "Ta(CH3O)*": "Ta to 5 Si and 2 Ta", "CH3O*": "O to 1 Si and 1 Ta"}, "along_the_path": {"before": {"eV_against_the_top_on_the_structures_mesh": -0.14, "parting_Ta1–O11_Å": 2.24, "bonded": "Ta to 5 Si and 2 Ta; O to 1 Si"}, "top": {"eV_against_the_top_on_the_structures_mesh": 0.0, "parting_Ta1–O11_Å": 2.93, "bonded": "Ta to 5 Si and 2 Ta; O to 1 Si"}, "after": {"eV_against_the_top_on_the_structures_mesh": -0.02, "parting_Ta1–O11_Å": 3.24, "bonded": "Ta to 5 Si and 2 Ta; O to 1 Si"}}, "at_the_top": {"bonds_to_the_slab_Å": {"Ta1–Si(s)": [2.53, 2.61, 2.66, 2.7, 2.87], "Ta1–Ta(s)": [3.15, 3.2], "O11–Si(s)": [1.69]}, "own_bonds_Å": {"Ta1–O6": 1.87, "C2–O6": 1.4, "C7–O11": 1.43}, "bader_charge_e": 0.0, "bader_charges_e": {"Ta1": 1.32, "C2": 0.54, "O6": -1.14, "C7": 0.48, "O11": -1.33}, "work_function_eV": {"clean": 4.94, "with_it": 4.26}, "d_band_centre_of_the_bonded_atoms_when_clean_eV": 0.62, "largest_move_of_a_slab_atom_Å": 0.32, "wavenumbers_cm-1": "20i 37 41 61 78 92 120 132 142 154 190 200 248 487 518 1005 1124 1135 1136 1143 1149 1412 1427 1430 1433 1437 1440 2898 2920 2965 2990 2993 3012", "structure_Å": "Ta1 0.00 0.00 0.94; C2 0.58 0.35 4.13; H3 1.65 0.59 4.21; H4 -0.01 1.20 4.50; H5 0.36 -0.54 4.75; O6 0.25 0.09 2.79; C7 0.52 -3.61 2.39; H8 0.56 -3.36 3.46; H9 0.24 -4.67 2.28; H10 1.51 -3.45 1.93; O11 -0.46 -2.77 1.79; Si(s) -0.21 0.05 -1.66; Ta(s) 0.56 2.58 -0.77; Ta(s) -2.56 -0.92 -0.74; Si(s) 1.59 -1.49 -0.66; Si(s) 2.33 0.85 -0.02; Si(s) -0.78 -2.64 0.13; Si(s) -1.84 1.50 0.06"}}, "run_times": ["a search for a fragment's poses with the learned potential PET-MAD (98 atoms): 866 s on 16 vCPUs (AMD EPYC).", "a search for a step's saddles with the learned potential PET-MAD (98 atoms): 647 s on 16 vCPUs (AMD EPYC).", "rev-vdW-DF2 search for a saddle and its ends in our DFT code, with the learned potential PET-MAD choosing the steps, 2 runs (98 atoms): 1,196 to 2,252 s each on 16 vCPUs (Intel Xeon).", "rev-vdW-DF2 relaxation of a slab in our DFT code (87 atoms): 36 s on 16 vCPUs (AMD EPYC).", "rev-vdW-DF2 single point on a slab in our DFT code, with a search for lower electronic states, 3 runs (87 to 98 atoms): 24 to 510 s each on 16 vCPUs (AMD EPYC).", "r²SCAN+rVV10 single point on a slab in our DFT code, with a search for lower electronic states, 2 runs (87 to 98 atoms): 135 to 194 s each on 16 vCPUs (AMD EPYC).", "optB88-vdW single point on a slab in our DFT code, with a search for lower electronic states, 2 runs (87 to 98 atoms): 43 to 103 s each on 16 vCPUs (AMD EPYC).", "RPBE single point on a slab in our DFT code, with a search for lower electronic states, 2 runs (87 to 98 atoms): 48 to 120 s each on 16 vCPUs (AMD EPYC, Intel Xeon).", "searches for saddles and their ends with a learned potential, and not DFT (98 atoms): 35 s on one shared H100.", "rev-vdW-DF2 force constants of an adsorbate by finite differences in our DFT code, 2 runs (98 atoms): 624 to 1,122 s each on 16 vCPUs (AMD EPYC)."]}